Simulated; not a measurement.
{"formula": "TlGa2Cl8", "space_group": "C2/m", "property": "orbital make-up of the electronic states", "method": {"name": "r²SCAN+rVV10, with Löwdin's projections of the states", "program": "our DFT code", "known_error": "In our tests on 61 crystals, our DFT code and VASP agreed within 0.05 eV on a centre and 1 point on a share nine times in ten, but another choice of orbitals often changes a share by 10 to 60% of itself, and typically moves a centre by 0.1 eV, or by 0.3 for an early metal's d and 0.7 for a metal's p."}, "notes": ["Our DFT code projects the states on free atoms' orbitals, made orthogonal by Löwdin's method, and our own script averages over energy, so counts and shares are approximate.", "A shell's centre is the mean energy of the middle 80% of its filled states, over all its element's atoms, and its marks are the means around their 10% and 90% points. Its count includes its share of the bonds, so a formally empty shell has one too.", "Energies are from the valence-band top, and states are counted down to −17 eV. A shell may have gaps between its marks, so its centre is a mean and needn't be a level. Weight in a distant band can pull a mark far out, and the centre too.", "The shares of the highest filled and the lowest empty state are means over any states that are degenerate with them. Those within 0.3 eV can differ, since a flatter band nearby can outweigh that state.", "The rest of the states lies in shells that aren't named, such as most elements' outer s, or in no orbital, as between the atoms.", "These states are calculated without spin–orbit coupling, which would split Tl 6p.", "The remaining notes are on the crystal's structure and ground state.", "r²SCAN+rVV10 can choose the wrong magnetic order, or give one to a crystal that really has none."], "caution": "The crystal's structure or ground state is in some doubt; see the notes after the results.", "structure": {"cell": {"a": 12.838, "b": 7.533, "c": 6.466, "beta": 100.88}, "sites": [["Tl", "2a", 0, 0, 0], ["Ga", "4i", 0.1971, 0, 0.6601], ["Cl", "4i", 0.1844, 0, 0.3135], ["Cl", "4i", 0.3638, 0, 0.784], ["Cl", "8j", 0.1087, 0.2281, 0.7534]], "relaxed_in": "r²SCAN+rVV10", "starting_structure": "a calculated one from the Alexandria database"}, "values": {"filled_shells": {"Tl 6s": {"electrons_per_atom": 1.5, "centre_eV": -4.16, "lower_mark_eV": -6.8, "upper_mark_eV": 0.0}, "Tl 6p": {"electrons_per_atom": 1.0, "centre_eV": null, "lower_mark_eV": null, "upper_mark_eV": -2.2}, "Ga 4s": {"electrons_per_atom": 0.9, "centre_eV": -8.61, "lower_mark_eV": -15.7, "upper_mark_eV": -5.8}, "Ga 4p": {"electrons_per_atom": 1.5, "centre_eV": null, "lower_mark_eV": null, "upper_mark_eV": -3.0}, "Cl 3p": {"electrons_per_atom": 5.3, "centre_eV": -2.47, "lower_mark_eV": -4.7, "upper_mark_eV": -1.3}}, "shares_within_0.3_eV_of_the_valence_band_top_percent": {"Cl 3p": 58, "Tl 6s": 39, "Ga 4p": 1, "the rest": 2}, "shares_within_0.3_eV_of_the_conduction_band_bottom_percent": {"Cl 3p": 55, "Tl 6s": 42, "Ga 4p": 1, "the rest": 2}, "shares_of_the_highest_filled_state_percent": {"Cl 3p": 59, "Tl 6s": 38, "Ga 4p": 1, "the rest": 2}, "shares_of_the_lowest_empty_state_percent": {"Cl 3p": 52, "Tl 6s": 43, "Ga 4p": 1, "the rest": 2}}, "ground_state": {"method": "r²SCAN+rVV10", "program": "our DFT code", "energy_above_hull_meV_per_atom": 53, "magnetic_order": "antiferromagnetic"}, "notes_on_the_results": {"notes": ["Part of Tl 6p lies far down, among the s bands, which pull its lower mark down to −15.7 eV, and can pull its centre too, which comes out at −6.38 eV, so neither is given as a value.", "Part of Ga 4p lies far down, among the s bands, which pull its lower mark down to −15.7 eV, and can pull its centre too, which comes out at −7.83 eV, so neither is given as a value.", "The remaining notes are on the crystal's structure and ground state.", "The crystal's relaxation moved far from the starting structure.", "In r²SCAN+rVV10, a gap as narrow as this crystal's is often half the real one, or less.", "By the formula's charges, its Tl has a partly filled s shell, so in the real crystal those ions may split into two valences, and have no moments. In our tests the lowest forms of BaBiO₃, SrBiO₃ and BiO₂ had two Bi sites and no moments."]}, "run_times": {"this_property": ["Our DFT code, r²SCAN+rVV10 single point with density of states (22 atoms, 5×5×5 k-mesh, 9×9×9 k-mesh for the density of states, spin-polarised): 3.5 min on 16 vCPUs (AMD EPYC)."]}}